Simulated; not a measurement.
{"formula": "Tl2NbOCl5", "space_group": "I4mm", "property": "refractive index and optical absorption", "method": {"name": "r²SCAN+rVV10 by independent particles, moved to HSE06's gap, without excitons, local fields, phonons or spin–orbit coupling", "program": "dft", "known_error": "In our tests on 54 crystals with direct gaps over 1.2 eV, it missed the refractive index measured below the gap by 3% on average, while Abbe numbers were about a quarter too high, and absorption near the edge was often only half the measured."}, "notes": ["If p, d or f levels of Tl form a band edge, spin–orbit coupling mixes them, which can brighten a weak or forbidden transition, though not one that parity forbids, and can shrink the spread between polarisations.", "The onsets share the error of HSE06's gap. In our tests on 25 oxides of early transition metals to which it gave 2 to 4 eV, HSE06 missed the measured gap, mostly an edge of absorption, by 0.4 eV on average, and was usually too wide.", "In our tests on five halides of Tl or Pb, HSE06's gap with the coupling was 0.4 to 1.0 eV narrower than the measured one.", "The remaining notes are on the crystal's structure and ground state.", "The gap of a halide in r²SCAN+rVV10 is typically 25 to 35% too narrow, by our tests."], "structure": {"cell": {"a": 6.793, "c": 9.865}, "sites": [["Tl", "4b", 0, 0.5, 0], ["Nb", "2a", 0, 0, 0.2311], ["O", "2a", 0, 0, 0.0565], ["Cl", "2a", 0, 0, 0.498], ["Cl", "8c", 0.2494, 0.2494, 0.2578]], "relaxed_in": "r²SCAN+rVV10", "starting_structure": "a calculated one from the Alexandria database"}, "values": {"refractive_index_at_long_wavelengths": 2.06, "electronic_permittivity": 4.23, "refractive_index_at_589_nm": 2.13, "refractive_index_at_589_nm_by_polarisation": {"across c": 2.15, "along c": 2.1}, "birefringence_at_long_wavelengths": 0.025, "birefringence_at_589_nm": 0.047, "abbe_number": 19, "onset_of_direct_absorption_at_1_per_μm_eV": 3.55, "onset_above_band_gap_eV": 0.55, "onset_of_direct_absorption_at_10_per_μm_eV": 4.07, "direct_absorption_at_589_nm_per_μm": 0, "efficiency_of_an_ideal_solar_cell_0.5_μm_thick_by_direct_absorption_percent": 1.1}, "ground_state": {"method": "r²SCAN+rVV10", "program": "dft", "energy_above_hull_meV_per_atom": 29, "magnetic_order": "none"}, "notes_on_the_results": {"notes": ["Every transition is moved up by 0.91 eV, which makes the least direct gap 3.17 eV, as in HSE06. The band gap in HSE06 is 2.99 eV, and without phonons nothing is absorbed between the two.", "The transition across r²SCAN+rVV10's least direct gap, at Γ, is forbidden or nearly so: its Kane energy 2|p|²/m is under 0.01 eV. The first transition at that point whose mean Kane energy is 1 eV or more lies 0.91 eV higher.", "Direct absorption that is under 1 per μm, but can still matter in a thick piece, begins at the least direct gap of 3.17 eV.", "Some polarisation reaches 1 per μm at 3.53 eV, and at 3.78 eV all of them do, a spread of 0.26 eV. By axis, it is first reached at 3.53 eV across c and 3.78 eV along c.", "Up to 10 eV, the mean ε₂, smoothed by 0.1 eV, has peaks of 3.8 at 4.3 eV, 2.3 at 5.0 eV and 7.8 at 7.5 eV.", "Sunlight (AM1.5G) offers 1.9 mA/cm² above the band gap of 2.99 eV, of which a film 500 nm thick on a mirror, with no reflection at its front, absorbs 0.4 by direct transitions. With only the radiative loss of a perfect absorber with that gap, a film's efficiency would be 1.1%."]}, "run_times": {"this_property": ["HSE06 single point with band energies (9 atoms, 75 k-points, bands at 4 k-points): 21 s on 16 vCPUs (Intel Xeon).", "r²SCAN+rVV10 single point with independent-particle optics (9 atoms, 75 k-points, 87 bands, k·p interpolation between the k-points): 35 s on 4 vCPUs (Intel Xeon).", "r²SCAN+rVV10 single point with independent-particle optics (9 atoms, 75 k-points, 1 k-point for the optics, 22 empty bands): 26 s on 4 vCPUs (Intel Xeon).", "Together these used 9.7 vCPU-minutes."]}}